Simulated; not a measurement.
{"formula": "Ba2NiPt4Ge3", "space_group": "P-4m2", "property": "altermagnetism and spin splitting", "method": {"name": "r²SCAN", "program": "dft", "known_error": "Its classing of a given order agreed with a second analysis for all 137 antiferromagnets in our tests, so it is as sure as the calculated order and structure."}, "notes": ["In the calculated order, spins are opposed in half of the Ni–Ni pairs at 4.46 Å and in all at 6.31 Å. The real crystal's pattern can be another.", "The values leave out spin–orbit coupling.", "The remaining notes are on the crystal's structure and ground state.", "r²SCAN can give a metal moments that are too large, or that the real one lacks, and can choose the wrong order."], "caution": "The crystal's structure or ground state is in some doubt; see the notes after the results.", "values": {"is_altermagnet": false, "largest_spin_moment_within_a_sphere_μB": 0.8}, "structure": {"cell": {"a": 4.462, "c": 10.269}, "sites": [["Ba", "2g", 0, 0.5, 0.2429], ["Ni", "1a", 0, 0, 0], ["Pt", "1c", 0.5, 0.5, 0.5], ["Pt", "1d", 0, 0, 0.5], ["Pt", "2g", 0, 0.5, 0.8787], ["Ge", "1b", 0.5, 0.5, 0], ["Ge", "2g", 0, 0.5, 0.6221]], "relaxed_in": "r²SCAN", "starting_structure": "a calculated one from the Alexandria database"}, "ground_state": {"method": "r²SCAN", "program": "dft", "energy_above_hull_meV_per_atom": 102, "magnetic_order": "antiferromagnetic"}, "notes_on_the_results": {"notes": ["It isn't an altermagnet, since a translation takes one spin's atoms to the other's, which makes the two spins' bands the same at every k-point. None of the orders that were searched is one.", "The remaining notes are on the crystal's structure and ground state.", "In its magnetic order, a distortion shifts atoms by up to 0.03 Å, which is averaged out in the structure that is given."]}}